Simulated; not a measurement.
{"formula": "Y3Np2O10", "space_group": "C2/m", "property": "band gap", "method": {"name": "HSE06, without phonons or spin–orbit coupling", "program": "The DFT code, with its own PAW data", "known_error": "We have no test on such magnets, and in our tests on four magnetic dioxides of actinides HSE06 missed the measured gap by 0.3 eV on average."}, "notes": ["HSE06 with spin–orbit coupling isn't set up here for magnets.", "Spin–orbit coupling, which is left out, splits a partly filled f shell, and may change this gap markedly.", "The remaining notes are on the crystal's structure and ground state.", "A partly filled 5f shell has several states in r²SCAN, and a calculation can end in one that is up to 0.1 eV per atom above the lowest, with another gap and another ranking of the magnetic orders.", "The ground state's moments on neptunium are the spins alone, without the orbital moments that spin–orbit coupling brings. The real moments on neptunium, and their order, may be quite different, or they may vanish.", "r²SCAN can give a metal moments that are too large, or that the real one lacks, and can choose the wrong order."], "caution": "The crystal's structure or ground state is in some doubt; see the notes after the results.", "structure": {"cell": {"a": 11.57, "b": 5.315, "c": 8.255, "beta": 132.06}, "sites": [["Y", "2a", 0, 0, 0], ["Y", "4i", 0.3994, 0, 0.5956], ["Np", "4i", 0.1967, 0, 0.7945], ["O", "4h", 0, 0.2327, 0.5], ["O", "8j", 0.1041, 0.2478, 0.8902], ["O", "8j", 0.2041, 0.2568, 0.2893]], "relaxed_in": "r²SCAN", "starting_structure": "a guess, made by putting other elements into another crystal's structure, and relaxing or resizing it with learned potentials"}, "values": {"band_gap_eV": 1.5, "gap_type": null, "least_direct_gap_eV": null, "band_gap_with_spin_orbit_eV": null}, "ground_state": {"method": "r²SCAN", "program": "dft", "energy_above_hull_meV_per_atom": 7, "band_gap_eV": 0.0, "band_gap_with_spin_orbit_eV": 0.0, "magnetic_order": "ferromagnetic", "kind_of_order_is_decided_in_this_method": false}, "notes_on_the_results": {"notes": ["By itself the majority spin has a gap of 1.50 eV, and the minority spin one of 3.14.", "The band edges were sought over the whole zone, but the least direct gap wasn't.", "HSE06's state is the lowest that the DFT code found in a search among other orbitals, spin states and valences, in the ground state's cell and magnetic order.", "It lies 10 meV per atom below the state that HSE06 reaches without a search, which over the whole zone has no gap, or one under 0.05 eV.", "Atoms of Np whose moments are alike in size in r²SCAN, at about 1.49 μB, have from 1.25 to 1.91 μB in it.", "Its electrons have less symmetry than the structure, which wasn't relaxed in that state.", "A distortion would probably widen the gap.", "The search can miss a lower state, and doesn't try orders of the charges or orbitals that need a larger cell.", "The gap is from a k-mesh of 100 points, and changes by under 1% on one of 294.", "The structure was relaxed as a metal's, since r²SCAN leaves it no gap.", "The remaining notes are on the crystal's structure and ground state.", "The magnetic order is undecided, since the lowest states are too close to rank with confidence.", "r²SCAN puts the filled 5f levels of neptunium too high and the empty ones too low, which can close a gap, and then makes its magnetic order unreliable. Such salts are usually insulators, so the real crystal may well have a gap."]}, "run_times": {"this_property": ["HSE06 single point (15 atoms, 100 k-points, spin-polarised): 71 s on 16 vCPUs (Intel Xeon).", "HSE06 search for a lower state of the electrons (15 atoms, 100 k-points, spin-polarised): 12 min on 16 vCPUs (Intel Xeon).", "HSE06 single point with a search for the band edges (15 atoms, 100 k-points, spin-polarised): 73 s on 16 vCPUs (Intel Xeon).", "HSE06 single point with a search for the band edges, on a denser k-mesh (15 atoms, 294 k-points, spin-polarised): 3.4 min on 16 vCPUs (Intel Xeon).", "HSE06 single point, repeated for the band edges of the state without a search (15 atoms, 100 k-points, spin-polarised): 68 s on 16 vCPUs (Intel Xeon).", "HSE06 single point for the band edges of the state without a search (15 atoms, 100 k-points, spin-polarised): 41 s on 16 vCPUs (Intel Xeon).", "Together these used 5.1 vCPU-hours."]}}